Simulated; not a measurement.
{"formula": "Cs2KScF6", "space_group": "Fm-3m", "property": "refractive index and optical absorption", "method": {"name": "r²SCAN by independent particles, moved to HSE06's gap, without excitons, local fields, phonons or spin–orbit coupling", "program": "dft", "known_error": "In our tests on 54 crystals with direct gaps over 1.2 eV, it missed the refractive index measured below the gap by 3% on average, while Abbe numbers were about a quarter too high, and absorption near the edge was often only half the measured."}, "notes": ["The onsets rest on HSE06's gap, which is too narrow in such halides, and leave out excitons, which lower a real edge and so take back part of that error. In our tests on five, that gap lay from 1.5 eV under the measured edge of absorption to 0.3 above it.", "The remaining notes are on the crystal's structure and ground state.", "The gap of a halide in r²SCAN is typically 25 to 35% too narrow, by our tests."], "structure": {"cell": {"a": 9.176}, "sites": [["Cs", "8c", 0.25, 0.25, 0.25], ["K", "4a", 0, 0, 0], ["Sc", "4b", 0.5, 0.5, 0.5], ["F", "24e", 0.2797, 0, 0]], "relaxed_in": "r²SCAN", "starting_structure": "a calculated one from the Materials Project"}, "values": {"refractive_index_at_long_wavelengths": 1.5, "electronic_permittivity": 2.24, "refractive_index_at_589_nm": 1.5, "abbe_number": 84, "onset_of_direct_absorption_at_1_per_μm_eV": 9.25, "onset_above_band_gap_eV": 0.08, "onset_of_direct_absorption_at_10_per_μm_eV": 9.36, "direct_absorption_at_589_nm_per_μm": 0, "efficiency_of_an_ideal_solar_cell_0.5_μm_thick_by_direct_absorption_percent": 0.0}, "ground_state": {"method": "r²SCAN", "program": "dft", "energy_above_hull_meV_per_atom": 0, "magnetic_order": "none"}, "notes_on_the_results": {"notes": ["Every transition is moved up by 1.27 eV, which makes the least direct gap 9.17 eV, as in HSE06. That is also its band gap.", "The transition across r²SCAN's least direct gap, at Γ, is forbidden or nearly so: its Kane energy 2|p|²/m is under 0.01 eV. The first transition at that point whose mean Kane energy is 1 eV or more lies 0.19 eV higher.", "Up to 16 eV, the mean ε₂, smoothed by 0.1 eV, has 5 peaks, of which the lowest in energy and the most prominent are 3.7 at 9.7 eV, 3.1 at 11.7 eV, 2.6 at 12.5 eV and 3.4 at 15.2 eV."]}, "run_times": {"this_property": ["HSE06 single point with band energies (10 atoms, 3×3×3 k-mesh, bands at 3 k-points): 17 s on 16 vCPUs (AMD EPYC).", "r²SCAN single point with independent-particle optics (10 atoms, 5×5×5 k-mesh, 92 bands, k·p interpolation between the k-points): 22 s on 4 vCPUs (Intel Xeon).", "r²SCAN single point with independent-particle optics (10 atoms, 5×5×5 k-mesh, 1 k-point for the optics, 35 empty bands): 6 s on 4 vCPUs (Intel Xeon).", "Together these used 6.4 vCPU-minutes."]}}